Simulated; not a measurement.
{"formula": "Sc2O2S", "space_group": "P6_3/mmc", "property": "point defect", "of": {"defect": "interstitial S"}, "method": {"name": "DD-RSH-CAM supercell at one k-point, with the atoms held where r²SCAN left them after a search in PBEsol, and corrected for its size", "program": "VASP 6.6.1, with our DFT code for the band gap and the permittivities, and pydefect 0.10.1 for the correction", "known_error": "This sort of defect wasn't checked systematically, but donors' levels deeper than 0.1 eV were 0.4 eV from measured ones on average, and anion vacancies' 0.2 eV."}, "notes": ["Charges from +2 to −2 were calculated, in a supercell of 90 atoms whose images lie 10.6 Å apart. There, at one mean-value k-point, away from Γ, VASP relaxed 22 defect structures with PBEsol, and then, with r²SCAN, the best at each charge that the defect held. A relaxation stops, often at its first step in the second functional, once it is predicted to gain under 4 meV more in the first or 8 meV in the second, and that gain is counted. One that runs out of steps may have up to 50 meV left. The size correction (after Kumagai and Oba) uses a static permittivity of 15.2 to 19.6 by axis.", "Each charge's spin was chosen at a k-point that splits degenerate levels, and in PBEsol unless another came close there, so a higher one may be the true one. Only its likeliest places were calculated, so a lower one may have been missed. Only the nearest neighbours are listed, so longer bonds may be left out.", "The remaining notes are on the crystal's structure and ground state.", "The gap in r²SCAN is typically 20 to 30% too narrow, by our tests."], "caution": "Some of these results are doubtful; see the notes after them.", "structure": {"cell": {"a": 3.528, "c": 12.543}, "sites": [["Sc", "4f", "1/3", "2/3", 0.1065], ["O", "4f", "1/3", "2/3", 0.5652], ["S", "2b", 0, 0, 0.25]], "relaxed_in": "r²SCAN", "starting_structure": "a measured one from the Crystallography Open Database"}, "values": {"host_band_gap_eV": 3.8, "stable_charges": [2, 1, 0, -2], "transition_levels": [{"charges": "+2/+1", "above_valence_band_eV": 0.84, "below_conduction_band_eV": 2.96}, {"charges": "+1/0", "above_valence_band_eV": 1.06, "below_conduction_band_eV": 2.75}, {"charges": "0/-2", "above_valence_band_eV": 2.92, "below_conduction_band_eV": 0.88}]}, "ground_state": {"method": "r²SCAN", "program": "our DFT code", "energy_above_hull_meV_per_atom": 0, "magnetic_order": "none"}, "notes_on_the_results": {"notes": ["VASP then ran DD-RSH-CAM on six of the defect's structures and on the perfect cell, with the atoms held. Those are the states that were stable in r²SCAN or might become so, and the hybrid hasn't tested any other charge. The valence-band top is the perfect cell's highest level, moved by r²SCAN's step from its k-point to the true top, and the gap of 3.8 eV is DD-RSH-CAM's by our DFT code. DD-RSH-CAM's share of exact exchange falls from 100% at short range to 17% at long range, which is the inverse of the crystal's electronic permittivity, and is half way between at 0.3 Å.", "As the Fermi level rises through the gap, the defect's charge goes from +2 to +1, then 0, then −2. (+2/+1) lies 0.84 eV above the valence-band top and 2.96 eV below the conduction-band bottom. (+1/0) lies 1.06 eV above the valence-band top and 2.75 eV below the conduction-band bottom. (0/−2) lies 2.92 eV above the valence-band top and 0.88 eV below the conduction-band bottom. It takes more than one electron at once (negative U), and there the charge −1 lies 1.47 eV higher.", "Counting from the valence-band top, the study from r²SCAN's energies, in HSE06's gap of 3.2 eV, has (+2/+1) at 0.52 eV; (+1/0) at 0.72 eV; (0/−2) at 2.32 eV. That puts (+2/+1) 2.66 eV, (+1/0) 2.46 eV and (0/−2) 0.86 eV below HSE06's conduction-band bottom.", "At a charge of −2, it has 6 Sc at 2.43 Å and 6 O at 2.46 Å. At a charge of 0, it has 1 S at 2.00 Å and 2 Sc at 2.42 Å, and one S atom has moved 1.0 Å away from it. At a charge of +1, with one unpaired electron and 55% of the atoms' spin on two S, it has 1 S at 1.96 Å, and one S atom has moved 0.9 Å away from it. At a charge of +2, it has 1 S at 1.97 Å and 2 Sc at 2.36 Å.", "The charge +1 is stable by only 0.11 eV, which is within this method's error, so it may not be stable at all. In our tests on nine oxides of Zn, Cd or main-group metals, DD-RSH-CAM's gap was always wider than the measured one, by 0.7 eV on average. So this gap may be too wide, and levels may lie nearer one edge or both than is given."]}, "run_times": {"this_property": ["Our DFT code, r²SCAN DFPT permittivity and Born charges with their ground state (10 atoms, 98 k-points, further k-points of its own for the field's response): 33 s on 4 vCPUs (AMD EPYC).", "Our DFT code, RPA@r²SCAN dielectric matrix at one q-point with its ground state (10 atoms, 9 k-points, 1,214 empty bands, 150 eV screening cutoff): 13 s on 16 vCPUs (AMD EPYC).", "Our DFT code, DD-RSH-CAM single point (10 atoms, 98 k-points): 21 s on 16 vCPUs (AMD EPYC).", "Our DFT code, DD-RSH-CAM's screened stand-in single point with band energies (10 atoms, 98 k-points, bands at 1 k-point): 34 s on 16 vCPUs (AMD EPYC).", "Our DFT code, r²SCAN single point (10 atoms, 98 k-points): 7 s on 4 vCPUs (AMD EPYC).", "Our DFT code, HSE06 single point with band energies (10 atoms, 98 k-points, bands at 1 k-point): 37 s on 16 vCPUs (AMD EPYC).", "Our DFT code, r²SCAN single point with band energies (10 atoms, 192 k-points, bands at 4 k-points): 7 s on 4 vCPUs (AMD EPYC).", "Our DFT code, r²SCAN DFPT Γ-point phonons, permittivity and Born charges with their ground state (10 atoms, 98 k-points, further k-points of its own for the field's response): 21 s on 16 vCPUs (AMD EPYC).", "pydefect, finite-size charge corrections, 29 runs: 2 to 4 s each on 4 vCPUs, summing to 62 s.", "Its runs, timed or not, include those on the perfect crystal, and the semilocal search for the defect's structures."]}}